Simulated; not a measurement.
{"material": "amorphous As₃₉Se₄₈Te₁₃", "nominal_atomic_percent": {"As": 39.0, "Se": 48.0, "Te": 13.0}, "how_its_cells_were_made": "A learned potential (a NEP) cooled 6 melts of about 100 atoms (starting temperature 1200 K) at 0.7 K/ps, under 0.3 GPa, and another, PET-MAD, annealed them. VASP, in r²SCAN+rVV10 without spin, then relaxed each glass's atoms and volume at 0 K. The melts were cooled under a load, which was chosen to bring six trial glasses near their measured densities. So fast a quench leaves more disorder than a real glass has, and the composition may really crystallise or unmix.", "cell": "Number 5 of 6. One cell's values scatter about the glass's.", "atoms_in_the_cell": {"As": 38, "Se": 47, "Te": 13}, "structure": {"method": "A learned potential's quench, last relaxed in r²SCAN+rVV10 by our DFT code.", "cubic_cell_side_angstrom": 14.377, "positions_angstrom": {"As": [[7.4, 9.59, 10.97], [8.93, 7.92, 5.1], [4.79, 12.07, 9.09], [8.91, 1.83, 2.17], [2.04, 6.74, 4.63], [2.62, 5.44, 7.97], [0.67, 1.59, 3.87], [10.05, 3.61, 10.43], [13.32, 11.31, 3.65], [12.12, 6.74, 10.61], [0.09, 3.67, 5.1], [13.8, 4.04, 0.01], [10.69, 1.84, 6.99], [12.8, 0.47, 3.97], [12.47, 4.39, 7.91], [4.38, 0.62, 10.09], [5.6, 3.95, 9.37], [5.64, 12.91, 5.81], [6.97, 12.91, 12.85], [13.8, 8.71, 5.96], [1.86, 9.89, 9.28], [2.88, 3.85, 0.6], [11.7, 8.68, 1.56], [9.62, 10.02, 1.11], [5.33, 2.81, 2.74], [10.27, 5.2, 13.75], [13.72, 12.33, 10.61], [7.89, 7.41, 14.32], [13.57, 0.3, 9.9], [2.7, 8.78, 12.41], [8.92, 4.37, 4.76], [11.24, 12.4, 10.49], [1.34, 0.32, 5.9], [1.79, 8.7, 1.35], [6.9, 0.86, 9.94], [10.38, 9.33, 12.39], [4.54, 1.55, 12.42], [8.34, 13.02, 2.03]], "Se": [[6.34, 10.52, 12.88], [14.0, 6.79, 4.51], [10.56, 6.14, 5.0], [11.34, 2.33, 4.69], [0.91, 10.19, 4.63], [3.75, 11.77, 6.89], [0.91, 4.66, 1.81], [13.28, 6.64, 8.46], [8.16, 5.1, 0.53], [9.2, 8.45, 7.45], [9.83, 6.02, 10.29], [4.48, 0.08, 4.38], [1.9, 7.04, 13.9], [4.61, 4.98, 1.84], [0.63, 9.07, 11.17], [2.45, 7.63, 6.88], [11.5, 0.31, 11.17], [0.88, 1.37, 11.31], [8.81, 3.39, 6.99], [2.4, 4.34, 4.92], [7.69, 13.04, 10.54], [11.82, 9.6, 4.93], [13.27, 10.48, 1.4], [0.77, 13.12, 2.4], [2.22, 10.46, 14.14], [11.45, 9.05, 10.22], [9.27, 14.27, 7.21], [9.98, 11.5, 2.93], [4.63, 13.5, 12.92], [4.04, 2.37, 8.47], [10.31, 3.01, 12.78], [9.8, 0.14, 0.72], [4.38, 4.52, 11.43], [12.44, 3.57, 10.17], [8.01, 8.49, 2.09], [12.16, 8.17, 13.62], [6.72, 1.81, 1.07], [10.84, 11.67, 12.77], [6.91, 1.93, 12.12], [0.08, 3.14, 7.46], [4.99, 5.76, 7.99], [4.03, 8.7, 2.41], [8.42, 0.16, 3.89], [2.94, 11.64, 10.57], [3.44, 1.75, 1.68], [5.55, 7.42, 13.79], [13.47, 13.83, 6.08]], "Te": [[2.39, 12.8, 4.3], [14.27, 11.32, 8.28], [5.76, 9.66, 8.86], [1.02, 0.22, 13.57], [11.73, 4.58, 1.49], [10.76, 12.22, 6.52], [2.2, 5.68, 10.66], [6.23, 7.14, 11.38], [4.67, 11.14, 1.96], [8.35, 10.84, 7.35], [6.97, 6.1, 4.95], [6.44, 11.04, 4.11], [13.29, 1.51, 0.48]]}}, "density": {"method": "The volume that VASP's r²SCAN+rVV10 gave after the learned potential's quench.", "known_error": "It was about 4% under the measured density in 32 chalcogenide glasses and films.", "g_per_cm3": 4.59}, "thermal_conductivity": {"method": "Calculated by the harmonic theory of Allen and Feldman, in r²SCAN+rVV10 without spin, by our plane-wave PAW DFT code. That relaxed the cell's atoms again at its volume, to 0.003 eV/Å, and found its force constants by perturbation theory, at 300 eV and Γ. They were interpolated to 4×4×4 wavevectors, with the long-ranged forces of the Born charges. A mode's diffusivity sums its couplings to the others by the heat flux, and we gave that sum's delta function a Gaussian's standard deviation of 0.37 meV, which is four spacings of the lower half of the modes. The modes have Bose–Einstein statistics, and the structure is frozen at every temperature. Anharmonicity, the long free paths of sound waves, any electrons' heat and a film's interfaces are left out.", "known_error": "It usually reads low, and it failed its check on changes. For about 35 chalcogenide glasses and films at room temperature, it gave a median of about 0.75 of the measured value, and 0.6 to 1.15 for eight in ten. Most bulk selenides read about 0.7, as did Ge₂Sb₂Te₅, the best-measured film, while one laboratory's films and two Te-rich glasses mostly read high. It followed the changes among bulk Ge–Ga–Se glasses, but among like tellurides it did worse than assuming none. Other temperatures are unchecked, and many such glasses soften or crystallise below 600 K.", "cautions": ["Some of these results are doubtful; see the notes after them."], "at_300_k_w_per_m_k": 0.144, "along_x_y_and_z_at_300_k_w_per_m_k": [0.137, 0.168, 0.126], "by_temperature_w_per_m_k": {"100 K": 0.131, "150 K": 0.138, "200 K": 0.141, "250 K": 0.143, "300 K": 0.144, "400 K": 0.145, "500 K": 0.145, "600 K": 0.145}, "notes_on_the_results": {"cautions": ["In this cell, some interpolated modes away from Γ are imaginary, and are left out."]}}, "dielectric_response": {"method": "Perturbation theory in r²SCAN+rVV10 by our DFT code, on one shifted k-point, with the ions' part from the harmonic modes at Γ. One soft mode can dominate that part in a cell.", "known_error": "These weren't checked against measurements, and defect levels in a quenched cell's gap can inflate them. In 99 chalcogenide cells the electronic constant was a median 6% above that of a method in VASP, and the static one 9%. In this cell, the program warned that the k-points may be too few for this response.", "electronic_dielectric_constant": 9.33, "static_dielectric_constant": 13.7, "mean_born_charges_e": {"As": 1.52, "Se": -1.26, "Te": 0.1}}, "run_times": ["r²SCAN+rVV10 relaxation, perturbation theory with a field and Allen–Feldman sums in our DFT code (98 atoms): 1,441 s on 16 vCPUs (AMD EPYC)."]}